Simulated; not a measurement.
{"step": "SiCl2(CH3)2* → SiCl2CH3* + CH3*", "face": "Ru(0001)", "about": "Part of a network of reactions for the thermal atomic layer deposition of Ru on itself. The slab was cut from the crystal at rev-vdW-DF2's lattice (a = 2.711, c = 4.276 Å), and is 6.4 Å thick, with its lowest 50% of atoms held. In rev-vdW-DF2's tests of this slab with Cl, CO and an adatom, a finer k-mesh than the energies' moved an energy of adsorption by up to 0.01 eV (0.5%), a wider cell (where the site was the same) by 0.01 eV (0.6%), and more held layers by 0.07 eV (3.3%), where the percentages are of those energies' mean size.", "method": "Plane-wave PAW DFT in our DFT code. rev-vdW-DF2 made the structures and vibrations, from starts that learned potentials proposed, and r²SCAN+rVV10, optB88-vdW and RPBE are single points on those structures. optB88-vdW is close kin to rev-vdW-DF2, so their agreement shows little, and RPBE has no dispersion, so it binds large fragments too weakly. A star marks what is adsorbed. Each fragment is alone in its cell on a clean face, where a film that grows is crowded and rough. Energies are electronic, with no zero-point energy unless they say so. The slab is Ru64, with its lowest 32 atoms held, in a cell of 1.02 nm² by 25 Å, with a dipole correction. Its k-mesh is 2×2 shifted for structures and 3×3 shifted for energies, which are extrapolated from a Gaussian smearing of 0.2 eV. Each energy had a search for lower electronic states. rev-vdW-DF2's also tested for a magnet, and the other methods have spin only where it found one. Wavenumbers are with the slab held still, so by the reduced mass the stretch of a bond to one of its atoms is too low, by up to about half where that atom is much the lighter. Reactants and products are each at their lowest found, and apart, from runs that aren't among those timed here. For a metal complex that any cycle doses, a whole silane, H2, O2, O3 and N2O, that is only among the forms in which it lands from the gas. Free molecules and solids were relaxed in rev-vdW-DF2 too, in cells and meshes of their own, and each method has one cutoff for them and the slab. Atoms count as bonded within 1.22 times the sum of their covalent radii plus 0.1 Å, and hollows of different stacking aren't told apart.", "search": "The learned potential PET-MAD began 36 scans and 80 guesses with the bonds half made, and refined the lowest, which it also tried at 24 other places. Another learned potential climbed from 32 copies of the lowest tops. DFT tried 3 of the lowest paths, and a lower one may exist. Moves between sites and conformers are taken to be faster than the step. One calculator jumped between all these structures, which is the likely cause of any warning on its trajectory's energy.", "known_errors": ["Against 15 barriers of small molecules on Ru, Rh, Ir and NiAl, derived from measurements (three are those of functionals that match molecular beams, one of them RPBE), the mean absolute error was 0.41 eV (46% of the mean size) in rev-vdW-DF2, 0.50 (55%) in r²SCAN+rVV10, 0.35 (39%) in optB88-vdW and 0.16 (18%) in RPBE. On average rev-vdW-DF2 put the 7 from the gas 0.56 eV (77%) too low, the 5 splittings on the surface 0.29 eV (31%) too low and the 3 recombinations 0.28 eV (22%) too high. In rev-vdW-DF2, 29 differences between them of over 0.2 eV (0.87 on average) were 58% off, and 86% had the right sign. So rev-vdW-DF2 missed our pass mark (0.2 eV and 25%, with differences under 50% off and 85% right in sign). RPBE met it. Trends between faces are barely tested. No measured case had a halogen, a precursor or a large ligand, or was on Mo or a silicide.", "A random 162 steps were searched again on PET-MAD alone, about three times as hard and from another seed. In rev-vdW-DF2 its top was over 0.1 eV lower (about 14% of a typical barrier) in 24, and that much higher in 11. Only 10 of the lower ones were converged saddles that lead to the products, and those were at most 0.5 eV lower.", "As a test of the program alone, VASP made r²SCAN+rVV10 single points on the same structures for 1099 steps of smaller fragments without spin. Its barriers differed from our DFT code's by a mean 0.004 eV (0.6% of their mean size), and by at most 0.03."], "outcome": "On the lowest proposed path DFT couldn't converge this step's saddle, so the barrier is only an estimate, which may be too high or too low. The top is no stationary point: DFT relaxed it with its reacting coordinates held where PET-MAD's path was highest, and with springs on any other bond within the adsorbate that was about to part. ", "reaction_energy_eV": {"rev-vdW-DF2": -1.39, "r²SCAN+rVV10": -1.53, "optB88-vdW": -1.17, "RPBE": -0.89, "range": "0.64 eV, 51% of their mean size (0.36 eV without RPBE)", "signs": "agree"}, "in_rev-vdW-DF2": {"apart": {"SiCl2(CH3)2*": "Cl to 1 Ru (×2)", "CH3*": "C to 3 Ru", "SiCl2CH3*": "Si to 1 Ru; Cl to 1 Ru (×2)"}, "at_the_top": {"bonds_to_the_slab_Å": {"Cl10–Ru(s)": [2.56], "Cl11–Ru(s)": [2.69]}, "own_bonds_Å": {"C1–Si5": 1.85, "Si5–C6": 1.94, "Si5–Cl10": 2.1, "Si5–Cl11": 2.1}, "bader_charge_e": 0.0, "bader_charges_e": {"C1": -0.74, "Si5": 2.72, "C6": -0.75, "Cl10": -0.72, "Cl11": -0.73}, "work_function_eV": {"clean": 5.3, "with_it": 3.79}, "d_band_centre_of_the_bonded_atoms_when_clean_eV": -1.46, "largest_move_of_a_slab_atom_Å": 0.05, "wavenumbers_cm-1": "37 47 58 70 81 104 141 161 174 177 210 220 229 407 471 587 680 732 766 796 820 1204 1240 1350 1378 1400 1403 2799 2949 2952 3013 3024 3056", "structure_Å": "C1 0.00 0.00 5.25; H2 0.95 -0.48 5.51; H3 0.03 1.05 5.56; H4 -0.83 -0.49 5.78; Si5 -0.33 -0.01 3.43; C6 -1.95 0.99 3.05; H7 -2.51 0.60 2.17; H8 -2.61 0.88 3.92; H9 -1.71 2.05 2.87; Cl10 1.39 0.81 2.55; Cl11 -0.42 -1.99 2.73; Ru(s) 1.20 0.44 0.03; Ru(s) -0.18 -1.93 0.04"}}, "notes": ["SiCl2(CH3)2* is taken as it lands from the gas, with no full bond from its Si to the slab. A form with one may be much lower, and may be the one in which it lands on another face.", "Past the top further bonds part, to give SiCH3* + CH3* + 2 Cl*, so the path doesn't end at the equation's products, and any backward rate follows only from detailed balance.", "In RPBE the reactant lies above the free molecule at this structure, so that method's rates here mean little."], "run_times": ["a search for a fragment's poses with the learned potential PET-MAD (75 atoms): 479 s on 16 vCPUs (AMD EPYC).", "a search for a step's saddles with the learned potential PET-MAD (75 atoms): 2,658 s on 16 vCPUs (AMD EPYC).", "rev-vdW-DF2 search for a saddle and its ends in our DFT code, with the learned potential PET-MAD choosing the steps, 2 runs (75 atoms): 1,079 to 3,928 s each on 16 vCPUs (AMD EPYC, Intel Xeon).", "rev-vdW-DF2 relaxation of a slab in our DFT code (64 atoms): 29 s on 16 vCPUs (AMD EPYC).", "rev-vdW-DF2 single point on a slab in our DFT code, with a search for lower electronic states, 3 runs (64 to 75 atoms): 18 to 374 s each on 16 vCPUs (AMD EPYC, Intel Xeon).", "r²SCAN+rVV10 single point on a slab in our DFT code, with a search for lower electronic states, 2 runs (64 to 75 atoms): 115 to 195 s each on 16 vCPUs (AMD EPYC).", "optB88-vdW single point on a slab in our DFT code, with a search for lower electronic states, 2 runs (64 to 75 atoms): 35 to 67 s each on 16 vCPUs (AMD EPYC).", "RPBE single point on a slab in our DFT code, with a search for lower electronic states, 2 runs (64 to 75 atoms): 31 to 43 s each on 16 vCPUs (AMD EPYC).", "searches for saddles and their ends with a learned potential, and not DFT (75 atoms): 27 s on one shared H100.", "rev-vdW-DF2 force constants of an adsorbate by finite differences in our DFT code, 2 runs (75 atoms): 822 to 1,312 s each on 16 vCPUs (Intel Xeon)."]}